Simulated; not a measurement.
{"formula": "Cs2Hg3CdF12", "space_group": "R-3m", "property": "relaxed structure and formation energy", "method": {"name": "r²SCAN", "program": "dft", "known_error": "On oxides and halides in our tests, it missed measured formation enthalpies by 0.07 eV per atom and volumes by 1% on average. Its competing phases and elements may have used any of our builds. Put on one zero, their energies agreed within 0.13 meV per atom in nine of ten, but about one magnetic run in fifty ended in another state."}, "notes": ["A learned potential took the relaxation's first steps, and DFT finished it. No distortion of lower symmetry was looked for, except any that an order of spins or orbitals brings, so the crystal may be unstable against one.", "The values with spin–orbit coupling rest on a further run, with no atom moved and the spins started along c. All the others leave it out.", "The hull is built from a list of measured and predicted phases of these elements, in the same method. Most of those were relaxed by a learned potential and then loosely by DFT, which in a few left the potential's cell as it was.", "The states at the Fermi level are averaged over about 0.1 eV.", "A label such as F1 counts that element's sites, in the structure's order.", "The formation energy is relative to bcc Cs, solid Hg, hcp Cd and F₂ molecules.", "Our list of phases has no other structure of this formula, so none was compared.", "Without a U, r²SCAN can turn an insulating oxide or halide with moments into a metal.", "r²SCAN can give a metal moments that are too large, or that the real one lacks, and can choose the wrong order."], "caution": "Some of these results are doubtful; see the notes after them.", "structure": {"cell": {"a": 8.209, "c": 19.265}, "sites": [["Cs", "6c", 0, 0, 0.3438], ["Hg", "9d", 0.5, 0, 0.5], ["Cd", "3a", 0, 0, 0], ["F", "18h", 0.1258, 0.8742, 0.1983], ["F", "18h", 0.1331, 0.8669, 0.9424]], "relaxed_in": "r²SCAN", "before_relaxation": {"source": "a calculated one from the Alexandria database", "space_group": "R-3m", "cell": {"a": 8.241, "c": 19.629}, "sites": [["Cs", "6c", 0, 0, 0.3625], ["Hg", "9d", 0.5, 0, 0.5], ["Cd", "3a", 0, 0, 0], ["F", "18h", 0.1329, 0.8671, 0.195], ["F", "18h", 0.1356, 0.8644, 0.9438]]}}, "values": {"formation_energy_eV_per_atom": -1.911, "energy_above_hull_meV_per_atom": 59, "cohesive_energy_eV_per_atom": 2.71, "band_gap_eV": 0.0, "states_at_fermi_level_per_eV_per_atom": 0.23, "unenhanced_sommerfeld_coefficient_mJ_per_K2_per_mol_of_atoms": 0.55, "density_g_per_cm3": 5.35, "volume_Å3_per_atom": 20.82, "magnetic_order": "antiferromagnetic", "kind_of_order_is_decided_in_this_method": false, "net_moment_μB_per_formula_unit": 0.0, "formation_energy_with_spin_orbit_eV_per_atom": -1.913, "band_gap_with_spin_orbit_eV": 0.0, "states_at_fermi_level_with_spin_orbit_per_eV_per_atom": 0.25, "dimensions_of_bonding": 3, "is_polar": false, "nearest_neighbours_Å": {"Hg–F": 2.15, "Cd–F": 2.19, "Cs–F": 3.13}, "neighbours": {"Cs": "9 F (3 at 3.13, 3 at 3.33 and 3 at 3.80 Å) [6 more F at 4.23 Å]", "Hg": "6 F (2 at 2.15 and 4 at 2.22 Å) [HgF₆ octahedron, angles 83 to 97°]", "Cd": "6 F at 2.19 Å [CdF₆ octahedron, angles 83 to 97°]", "F1": "2 Hg at 2.22 Å (135° apart) and 2 Cs at 3.33 and 3.80 Å", "F2": "1 Hg at 2.15 Å, 1 Cd at 2.19 Å (Hg–F–Cd 133°) and 1 Cs at 3.13 Å"}, "shortest_distances_of_other_pairs_Å": {"Hg–Cd": 3.99}, "lowest_mixture_of_other_formulas": [{"formula": "CsHgF4", "space_group": "C2/c", "share_of_atoms": 0.667, "formation_energy_eV_per_atom": -1.927, "structure_is_from": "Alexandria"}, {"formula": "CdF2", "space_group": "Fm-3m", "share_of_atoms": 0.167, "formation_energy_eV_per_atom": -2.495, "structure_is_from": "the Materials Project"}, {"formula": "HgF2", "space_group": "Fm-3m", "share_of_atoms": 0.167, "formation_energy_eV_per_atom": -1.614, "structure_is_from": "the Materials Project"}], "energy_above_that_mixture_meV_per_atom": 59}, "notes_on_the_results": {"notes": ["Through its 6 F, Hg shares corners with 4 Hg (Hg–F–Hg 135°) and 2 Cd. Through its 6 F, Cd shares corners with 6 Hg. That count leaves out Cs.", "The magnetic order is undecided, since the lowest states are too close to rank with confidence.", "Its Fermi level lies about 0.5 eV below a gap of about 2.4 eV, with 4 holes between them for every 36 atoms."]}, "run_times": {"relaxation_and_ground_state": ["The learned potential PET-MAD, first guess at the structure, which DFT may not use (18 atoms): 9 s on 4 vCPUs (AMD EPYC).", "r²SCAN single point, 3 runs (18 atoms): from 14 s (4×4×4 k-mesh, light settings) to 26 s (4×4×4 k-mesh, spin-polarised, light settings) on 4 vCPUs (Intel Xeon), summing to 58 s.", "r²SCAN single point, 9 runs (spin-polarised): from 12 s (36 atoms, 32 k-points, light settings) to 49 s (18 atoms, 400 k-points) on 16 vCPUs (Intel Xeon), summing to 5.0 min.", "r²SCAN relaxation (18 atoms, 5×5×5 k-mesh, spin-polarised, 8 steps): 32 s on 16 vCPUs (Intel Xeon).", "r²SCAN single point with band energies (36 atoms, 200 k-points, bands at 50 k-points, spin-polarised): 2.2 min on 16 vCPUs (Intel Xeon).", "r²SCAN single point with density of states (36 atoms, 36 k-points, 288-point k-mesh for the density of states, spin-polarised): 88 s on 16 vCPUs (Intel Xeon).", "r²SCAN+SOC single point with density of states (36 atoms, 36 k-points, 288-point k-mesh for the density of states): 3.1 min on 16 vCPUs (Intel Xeon).", "Together these used 3.4 vCPU-hours."]}}